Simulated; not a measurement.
{"formula": "CdV2O6", "space_group": "Pbcn", "property": "electric field gradients and quadrupole couplings", "method": {"name": "r²SCAN", "program": "dft", "known_error": "In our tests on 74 crystals, 83 quadrupole couplings of various elements lay typically 10% from the measured ones, and within 25% four times in five, though small ones can be far off."}, "notes": ["The gradients are for atoms at rest. Vzz is the tensor's principal value of largest size. A coupling is the size of eQVzz/h, for the isotope's tabulated quadrupole moment Q (Stone, IAEA, INDC(NDS)-0833, 2021). A site's number counts its element's sites in the structure's order.", "The remaining notes are on the crystal's structure and ground state.", "The measured crystal that matches it was made under high pressure, and may be only metastable at normal pressure.", "A real form can lie above another if it is made at high pressure or temperature. DFT can also misrank two forms, as r²SCAN puts rutile above anatase, and hcp Co above bcc.", "In our tests on thirteen oxides of pentavalent V, the gap in r²SCAN was from 13% narrower than the measured one to 30% wider, and more often wider."], "values": {"sites": {"Cd": {"Vzz_1e21_V_per_m2": -4.28, "asymmetry": 0.62}, "V": {"Vzz_1e21_V_per_m2": 4.67, "asymmetry": 0.38, "Vzz_axis": "at 30° to its shortest bond (to O)", "isotope": "51V", "quadrupole_coupling_size_MHz": 5.87, "highest_NQR_line_MHz": 1.24}, "O1": {"Vzz_1e21_V_per_m2": -2.23, "asymmetry": 0.27, "isotope": "17O", "quadrupole_coupling_size_MHz": 1.38, "highest_NQR_line_MHz": 0.407}, "O2": {"Vzz_1e21_V_per_m2": -3.19, "asymmetry": 0.58, "isotope": "17O", "quadrupole_coupling_size_MHz": 1.98, "highest_NQR_line_MHz": 0.561}, "O3": {"Vzz_1e21_V_per_m2": 3.73, "asymmetry": 0.71, "isotope": "17O", "quadrupole_coupling_size_MHz": 2.31, "highest_NQR_line_MHz": 0.64}}}, "structure": {"cell": {"a": 14.141, "b": 5.76, "c": 4.891}, "sites": [["Cd", "4c", 0, 0.2184, 0.25], ["V", "8d", 0.1667, 0.3123, 0.7282], ["O", "8d", 0.0904, 0.117, 0.616], ["O", "8d", 0.1055, 0.4227, 0.017], ["O", "8d", 0.2467, 0.3484, 0.3974]], "relaxed_in": "r²SCAN", "starting_structure": "a measured one from the Crystallography Open Database"}, "ground_state": {"method": "r²SCAN", "program": "dft", "energy_above_hull_meV_per_atom": 22, "magnetic_order": "none"}, "notes_on_the_results": {"notes": ["By Löwdin's projections, V's d orbitals hold 3.18 electrons, and dxy + dx²−y² − (dxz + dyz)/2 − dz² is +0.01, with z along the axis of Vzz. These counts move charge from anions to cations, so they compare only between sites with like neighbours, and to about 0.03 electron. A positive imbalance makes Vzz more positive, but uneven p orbitals, which aren't counted, often outweigh it.", "The remaining notes are on the crystal's structure and ground state.", "The crystal lies 22 meV per atom above another structure of this formula, one from the Materials Project in space group C2/m."]}, "run_times": {"this_property": ["r²SCAN single point with electric field gradients (36 atoms, 100 k-points): 11 s on 16 vCPUs (Intel Xeon).", "r²SCAN single point (36 atoms, 100 k-points): 35 s on 16 vCPUs (Intel Xeon).", "Together these used 12 vCPU-minutes."]}}